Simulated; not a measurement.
{"formula": "BaSr3S4", "space_group": "P4/mmm", "property": "band gap", "method": {"name": "HSE06, without phonons or spin–orbit coupling, but for the values that name the coupling", "program": "dft", "known_error": "In our tests on 150 semiconductors to which it gave 1 to 4 eV, HSE06 missed the measured gap by 0.3 eV on average, and was up to about 1 eV too narrow in ionic ones."}, "caution": "The crystal's structure or ground state is in some doubt; see the notes after the results.", "values": {"band_gap_eV": 3.27, "gap_type": "direct", "valence_top_at": "Γ", "conduction_bottom_at": "Γ", "least_direct_gap_eV": 3.27, "band_gap_with_spin_orbit_eV": 3.22}, "structure": {"cell": {"a": 4.333, "c": 12.228}, "sites": [["Ba", "1a", 0, 0, 0], ["Sr", "1b", 0, 0, 0.5], ["Sr", "2h", 0.5, 0.5, 0.2544], ["S", "1c", 0.5, 0.5, 0], ["S", "1d", 0.5, 0.5, 0.5], ["S", "2g", 0, 0, 0.2568]], "relaxed_in": "r²SCAN+rVV10", "starting_structure": "a calculated one from the Open Quantum Materials Database"}, "ground_state": {"method": "r²SCAN+rVV10", "program": "dft", "energy_above_hull_meV_per_atom": 23, "band_gap_eV": 2.66, "magnetic_order": "none"}, "notes_on_the_results": {"notes": ["The gap with spin–orbit coupling is HSE06's, less the 0.05 eV that the coupling takes from the gap in r²SCAN on this structure.", "The remaining notes are on the crystal's structure and ground state.", "Another structure of this formula, one from Alexandria in space group Cmmm, lies 7 meV per atom below the crystal."]}, "run_times": {"this_property": ["HSE06 single point with band energies (8 atoms, 36 k-points, bands at 2 k-points): 11 s on 16 vCPUs (AMD EPYC).", "r²SCAN single point, 2 runs (8 atoms): 6 s (36 k-points) and 9 s (243 k-points) on 4 vCPUs (AMD EPYC).", "r²SCAN single point with band energies, 4 runs (8 atoms, 36 k-points): from 7 s (bands at 10 k-points) to 10 s (bands at 40 k-points) on 4 vCPUs (AMD EPYC), summing to 31 s.", "r²SCAN+SOC single point with band energies (8 atoms, 36 k-points, with a search for the band edges over many further k-points): 10 s on 16 vCPUs (AMD EPYC).", "Together these used 8.7 vCPU-minutes.", "Of these, the runs added for a study of the band edges with spin–orbit coupling (methods run: r²SCAN, r²SCAN+SOC) used 5.7 vCPU-minutes.", "A calculation may also rest on runs that weren't added for it."]}}